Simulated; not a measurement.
{"reaction": "SiH3(NMe2) → SiH4 + MeN=CH2", "what": "β-Hydride elimination from NMe2 in (dimethylamino)silane, in the gas", "ligands": {"NMe2": "dimethylamido"}, "about": "Each species is calculated as one uncharged molecule in vacuum, in its lowest form found, whatever its form in a real solid, liquid or vapour. Molecules are chosen to fill series, and some have never been made.", "series": ["β-Hydride elimination from NMe2 in MH3(NMe2), in the gas", "β-Hydride elimination from X in SiH3X, in the gas", "β-Hydride elimination from NMe2 in Si(NMe2)Z3, in the gas"], "method": {"program": "The DFT code, in Gaussian basis sets, with all electrons and scalar relativity (X2C).", "structures": "Shapes, conformers and spins were searched with the learned potential OrbMol-v2. The lowest few of each spin were then relaxed in PBE0-D3(BJ), which also gave the harmonic vibrations. That used x2c-TZVPPall on C and H, and the energies' basis on other atoms.", "energies": "Single points on those structures, each with a search for lower electronic states, in x2c-TZVPPall (quadruple zeta from K on) with added diffuse functions, and with no counterpoise correction. Open shells are unrestricted, and so is a singlet where that lowers it. Each species has the spin that is lowest in ωB97M-V, which is the main method. ωB97M(2) is a double hybrid.", "CCSD(T)": "On restricted Hartree–Fock orbitals, in x2c-TZVPPall, plus MP2's change on going to x2c-QZVPPall with added diffuse functions. Hf to Hg instead have cc-pwCVTZ-PP and cc-pwCVQZ-PP, with core potentials. The valence is correlated, with any shells just under it, and the rest is frozen. It isn't extrapolated to a complete basis.", "thermal_terms": "An ideal gas at 1 bar, of rigid rotors with PBE0-D3(BJ)'s unscaled harmonic vibrations. The entropy of modes under about 100 cm⁻¹ is damped by Grimme's formula. Only one conformer counts, so entropies and free energies of floppy molecules are rough. All the methods share these terms, and the spin–orbit shift.", "charges_and_bond_orders": "Intrinsic charges and spin populations come from the DFT code's own form of intrinsic atomic orbitals, and bond orders are Wiberg–Mayer indices in similar orbitals.", "spin_orbit_coupling": "Only degenerate radicals' first-order lowering is counted, from their PBE0 orbitals, or for a free atom from the DFT code's built-in PBE atom."}, "check_against_measurements": "This kind of step is unchecked, as the check had no such case. On 16 measured enthalpies of reductive elimination (of H2, CH4, SiH4 or a halogen, mostly from groups 13 and 14), ωB97M-V is off by a mean of 11 kJ/mol (3.7%), and passes the marks that were set beforehand.", "check_of_the_search": "Of 139 random reactions that were searched again, with 2.5 times the effort and other random starts, 0 of 263 species and 2 of 32 saddles came out over 4 kJ/mol lower. The largest fall in a barrier was 41 kJ/mol (13%). The reaction enthalpies moved by a mean of 0.1 kJ/mol (0.04%). That leaves out 1 whose repeat hadn't ended.", "products_less_reactants": {"enthalpy_at_298_K_kJ_per_mol": {"ωB97M-V": 136.7, "PBE0-D3(BJ)": 144.8, "r²SCAN-D4": 136.8, "ωB97M(2)": 135.7, "CCSD(T)": 131.5}, "agreement": "The 5 values agree on its sign. They span 13 kJ/mol, or 10% of ωB97M-V's.", "its_parts_kJ_per_mol": {"ωB97M-V electronic energy": 154.2, "spin–orbit shift": 0.0, "PBE0-D3(BJ) zero-point energy": -20.7, "heating to 298 K": 3.2}, "PBE0-D3(BJ)_entropy_at_298_K_J_per_mol_K": 138, "ωB97M-V_Gibbs_energy_at_1_bar_kJ_per_mol": {"298 K": 96, "500 K": 67, "700 K": 40}, "D3(BJ)_dispersion's_part_of_PBE0's_value_kJ_per_mol": 9.2}, "barrier": {"path": "One step, in the reactant's spin, in which a hydrogen moves from the ligand's β carbon to the centre, through a four-membered ring. No other mechanism was searched, and one may be faster.", "search": "It's the lowest found in 16 tries with the learned potential OrbMol-v2, refined in PBE0-D3(BJ). Only the potential's own saddle, which lies close by, was followed downhill to both sides.", "check_against_measurements": "This reaction counts as unchecked, as the check had too few cases like it. A check on 9 measured activation energies (of β-hydride elimination from alkyls of B, Al and Ga, and of the decay of SiH4, Si2H6 and GeH4) missed its marks, as only 5 gave a saddle in PBE0. With ωB97M-V added for such saddles, 9 of the same cases give one, and ωB97M-V is off by a mean of 10 kJ/mol (6.3%), and most on Si2H6, whose saddle lies under its products. Its changes between like molecules are 83% off, and too few are clear for a verdict.", "from_the_separate_reactants_to_the_saddle_without_tunnelling": {"enthalpy_at_298_K_kJ_per_mol": {"ωB97M-V": 327.4, "PBE0-D3(BJ)": 315.6, "r²SCAN-D4": 305.6, "ωB97M(2)": 333.4, "CCSD(T)": 330.3}, "agreement": "The 5 values agree on its sign. They span 28 kJ/mol, or 8% of ωB97M-V's.", "its_parts_kJ_per_mol": {"ωB97M-V electronic energy": 345.8, "spin–orbit shift": 0.0, "PBE0-D3(BJ) zero-point energy": -17.2, "heating to 298 K": -1.2}, "PBE0-D3(BJ)_entropy_at_298_K_J_per_mol_K": -3, "ωB97M-V_Gibbs_energy_at_1_bar_kJ_per_mol": {"298 K": 328, "500 K": 329, "700 K": 330}, "D3(BJ)_dispersion's_part_of_PBE0's_value_kJ_per_mol": -1.0}, "saddle_in_PBE0-D3(BJ)": {"imaginary_wavenumber_cm⁻¹": 956, "breaking": [{"bond": "C–H", "length_Å": 1.941, "order": 0.26}, {"bond": "Si–N", "length_Å": 1.827, "order": 0.63}], "forming": [{"bond": "Si–H", "length_Å": 1.755, "order": 0.43}], "moving_hydrogen's_intrinsic_charge_e": -0.25, "centre's_intrinsic_charge_e": 0.65, "atoms_Å": "Si 0.000 0.000 0.000; H 1.010 0.776 0.791; H -0.477 1.150 -0.886; H 0.407 -1.002 -1.023; C -2.849 -0.464 -0.436; N -1.707 -0.473 0.444; C -1.649 -1.220 1.518; H -3.593 0.271 -0.122; H -3.321 -1.451 -0.443; H -2.524 -0.209 -1.444; H 0.242 -1.348 1.098; H -2.403 -1.999 1.662; H -1.081 -0.937 2.387"}}, "rates": {"method": "Transition-state theory for this one path, with no tunnelling or recrossing. It's capped where the step or its reverse would outrun the collisions of hard spheres 5 Å across. It's the forward rate alone, in the high-pressure limit, so a small molecule at a reactor's pressure can be far slower, and a surface far faster. The rates aren't checked against measurements, and an error of 10 kJ/mol changes one 8-fold at 300 °C. The methods share their entropies, whose error can be tenfold too, and isn't in the spread.", "200 °C": {"log10_of_the_rate_per_s": {"ωB97M-V": -23.3, "PBE0-D3(BJ)": -22.0, "r²SCAN-D4": -20.9, "ωB97M(2)": -24.0, "CCSD(T)": -23.6}, "spread_across_methods_in_powers_of_ten": 3.1, "in_ωB97M-V": {"set_by": "the saddle", "ΔH_kJ_per_mol": 327, "log10_of_the_prefactor_of_exp(−ΔH/RT)_per_s": 12.8}}, "300 °C": {"log10_of_the_rate_per_s": {"ωB97M-V": -16.9, "PBE0-D3(BJ)": -15.9, "r²SCAN-D4": -14.9, "ωB97M(2)": -17.5, "CCSD(T)": -17.2}, "spread_across_methods_in_powers_of_ten": 2.5, "in_ωB97M-V": {"set_by": "the saddle", "ΔH_kJ_per_mol": 327, "log10_of_the_prefactor_of_exp(−ΔH/RT)_per_s": 12.9}}, "400 °C": {"log10_of_the_rate_per_s": {"ωB97M-V": -12.4, "PBE0-D3(BJ)": -11.5, "r²SCAN-D4": -10.7, "ωB97M(2)": -12.9, "CCSD(T)": -12.6}, "spread_across_methods_in_powers_of_ten": 2.2, "in_ωB97M-V": {"set_by": "the saddle", "ΔH_kJ_per_mol": 327, "log10_of_the_prefactor_of_exp(−ΔH/RT)_per_s": 13.0}}}, "species": [{"species": "SiH3(NMe2)", "name": "(dimethylamino)silane", "formula": "C2H9NSi", "spin": "singlet", "starts_relaxed": {"by the learned potential": 16, "by DFT, until clearly higher": 1}, "in_PBE0-D3(BJ)": {"bonds_to_the_centre": [{"ligand": "H", "count": 2, "distances_Å": {"Si–H": 1.485}, "bond_order": 0.95, "relaxed_force_constant_N_per_m": 281, "ligand's_intrinsic_charge_e": -0.14}, {"ligand": "H", "count": 1, "distances_Å": {"Si–H": 1.497}, "bond_order": 0.89, "relaxed_force_constant_N_per_m": 265, "ligand's_intrinsic_charge_e": -0.17}, {"ligand": "NMe2", "count": 1, "distances_Å": {"Si–N": 1.717}, "bond_order": 0.89, "relaxed_force_constant_N_per_m": 412, "ligand's_intrinsic_charge_e": -0.34}], "angles_degrees": {"H–Si–H": [107, 111], "H–Si–N": [108, 115]}, "centre's_charge_e": {"intrinsic": 0.79, "Bader": 2.82}, "dipole_moment_D": 0.99, "highest_filled_level_eV": -6.41, "orbital_gap_eV": 6.18, "zero_point_energy_kJ_per_mol": 281.1, "entropy_at_298_K_J_per_mol_K": 327, "strongest_harmonic_infrared_bands_[cm⁻¹,km/mol]": [[968, 325], [2151, 180], [2220, 212], [2979, 172], [3036, 86]], "atoms_Å": "Si 0.000 0.000 0.000; H 1.005 0.355 1.035; H -0.252 1.139 -0.920; H 0.577 -1.113 -0.817; C -2.717 -0.408 0.069; N -1.474 -0.368 0.800; C -1.480 -1.180 1.992; H -3.546 -0.082 0.707; H -2.961 -1.416 -0.300; H -2.676 0.263 -0.791; H -0.539 -1.070 2.533; H -1.625 -2.249 1.778; H -2.289 -0.866 2.663"}}, {"species": "SiH4", "name": "silane", "formula": "H4Si", "spin": "singlet", "starts_relaxed": {"by the learned potential": 16, "by DFT, until clearly higher": 3}, "in_PBE0-D3(BJ)": {"bonds_to_the_centre": [{"ligand": "H", "count": 4, "distances_Å": {"Si–H": 1.484}, "bond_order": 0.98, "relaxed_force_constant_N_per_m": 286, "ligand's_intrinsic_charge_e": -0.11}], "angles_degrees": {"H–Si–H": [109]}, "centre's_charge_e": {"intrinsic": 0.46, "Bader": 2.68}, "dipole_moment_D": 0.0, "highest_filled_level_eV": -9.85, "orbital_gap_eV": 9.75, "zero_point_energy_kJ_per_mol": 81.3, "entropy_at_298_K_J_per_mol_K": 205, "strongest_harmonic_infrared_bands_[cm⁻¹,km/mol]": [[904, 364], [2238, 315]], "atoms_Å": "Si 0.000 0.000 0.000; H -0.189 -1.051 -1.030; H -1.316 0.583 0.359; H 0.622 -0.597 1.207; H 0.883 1.065 -0.537"}}, {"species": "MeN=CH2", "name": "N-methylmethanimine", "formula": "C2H5N", "smiles": "C=NC", "spin": "singlet"}], "run_times": ["search over shapes, conformers and spins, with the learned potential OrbMol-v2, 3 runs (5 to 13 atoms): 9 to 23 s each on 4 vCPUs (AMD EPYC).", "PBE0-D3(BJ) relaxations and vibrations, in the DFT code, 3 runs (5 to 13 atoms): 13 to 34 s each on 4 vCPUs (AMD EPYC).", "single points in four functionals, with PBE0's charges and bond orders, in the DFT code, 4 runs (5 to 13 atoms): 12 to 73 s each on 4 vCPUs (AMD EPYC).", "CCSD(T) in a triple-zeta basis, and MP2 in a quadruple-zeta one, in the DFT code, 2 runs (13 atoms): 14 to 36 s each on 16 vCPUs (AMD EPYC).", "CCSD(T) in a triple-zeta basis, and MP2 in a quadruple-zeta one, in the DFT code (5 atoms): 3 s on 4 vCPUs (AMD EPYC).", "CCSD(T) in a triple-zeta basis, and MP2 in a quadruple-zeta one, in the DFT code (8 atoms): 6 s on 8 vCPUs (AMD EPYC).", "search for the saddle point, with the learned potential OrbMol-v2 (13 atoms): 142 s on 4 vCPUs (AMD EPYC).", "PBE0-D3(BJ) saddle search and vibrations, in the DFT code (13 atoms): 52 s on 4 vCPUs (AMD EPYC)."]}